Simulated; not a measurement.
{"formula": "SrLaFe2O6", "space_group": "R32", "property": "plasma frequency and Fermi velocity", "method": {"name": "r²SCAN+U (U = 2.5 eV on Fe)", "program": "The DFT code and BoltzTraP2 26.3.1", "known_error": "In our tests on 28 metals, its plasma frequencies missed the measured ones by 13% in the median and were mostly too high, most of all in the magnets Fe and FeSn, at 1.7 and 2.6 times the measured."}, "notes": ["BoltzTraP2 interpolated the bands from 3588 irreducible k-points. The sums over the Fermi surface are at 300 K, without spin–orbit coupling. The plasma frequency is Drude's, unscreened. All electrons are taken to have one mean free path λ, which isn't calculated. Correlations that make electrons heavier are left out.", "These figures depend on the U, and this method can leave a real Mott insulator metallic.", "These are the figures of the magnetic order that is given, and can change much with that order.", "The remaining notes are on the crystal's structure and ground state.", "r²SCAN+U can choose the wrong magnetic order, or give one to a crystal that really has none."], "caution": "The crystal's structure or ground state is in some doubt; see the notes after the results.", "values": {"plasma_frequency_eV": 2.49, "rms_fermi_velocity_1e5_m_per_s": 5.14, "resistivity_times_mean_free_path_1e-16_ohm_m2": 42.9, "lowest_plasma_frequency_eV": 2.44, "highest_plasma_frequency_eV": 2.58, "resistivity_times_mean_free_path_along_best_axis_1e-16_ohm_m2": 40.8, "resistivity_times_mean_free_path_along_worst_axis_1e-16_ohm_m2": 44.0, "spin_polarisation_of_current_percent": 100}, "structure": {"cell": {"a": 5.524, "c": 13.387}, "sites": [["Sr", "3a", 0, 0, 0], ["La", "3b", 0, 0, 0.5], ["Fe", "6c", 0, 0, 0.2501], ["O", "9d", 0.4613, 0, 0], ["O", "9e", 0.5516, 0, 0.5]], "relaxed_in": "r²SCAN+U (U = 2.5 eV on Fe)", "starting_structure": "a calculated one from the Materials Project"}, "ground_state": {"method": "r²SCAN+U", "program": "dft", "energy_above_hull_meV_per_atom": 13, "magnetic_order": "ferromagnetic"}, "notes_on_the_results": {"notes": ["The plasma frequency is 2.44 eV in the ab plane and 2.58 along c, with a root mean square of 2.49.", "The resistivity times λ is 44.0 × 10⁻¹⁶ Ω m² in the ab plane and 40.8 along c, with a harmonic mean of 42.9.", "The mean plasma frequency is 2.49 eV for the majority spin and 0.00 eV for the minority spin, which add in squares. In these sums the two spins have 0.11 and 0.00 states per eV and atom. With one relaxation time, the current's spin polarisation is 100%, in favour of the majority spin.", "The remaining notes are on the crystal's structure and ground state.", "Another structure of this formula, one built by analogy with a form of CaLaFe₂O₆, in space group P2_1/m, lies 6 meV per atom below the crystal.", "The Fe ions lie on a symmetry axis and, by a rough count from the net moment, may have their d level partly filled, and no run started from a Jahn–Teller distortion that alternates from ion to ion. So r²SCAN+U could have missed a gap that needs such a distortion, or an order of the orbitals or charges.", "The crystal comes out as a metal with its U, which suits insulators: a U favours moments, and an order of charges or orbitals that would open a gap can be missed."]}, "run_times": {"this_property": ["r²SCAN+U single point with band energies, 14 runs (10 atoms, 784 k-points, spin-polarised): from 15 s (bands at 77 k-points) to 55 s (bands at 657 k-points) on 16 vCPUs (AMD EPYC), summing to 9.1 min.", "BoltzTraP2, band interpolation and Boltzmann transport, 4 runs (10 atoms, 2 bands): from 3 s (189 irreducible k-points) to 10 s (1,313 irreducible k-points) on 4 vCPUs (AMD EPYC), summing to 21 s.", "BoltzTraP2, band interpolation and Boltzmann transport (10 atoms, 2 bands, 3,588 irreducible k-points): 45 s on 32 vCPUs (AMD EPYC).", "Together these used 2.8 vCPU-hours."]}}